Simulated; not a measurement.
{"formula": "La3NiPt2ZnSn2", "space_group": "Amm2", "property": "plasma frequency and Fermi velocity", "method": {"name": "r²SCAN", "program": "The DFT code and BoltzTraP2 26.3.1", "known_error": "In our tests on 28 metals, its plasma frequencies missed the measured ones by 13% in the median and were mostly too high, most of all in the magnets Fe and FeSn, at 1.7 and 2.6 times the measured."}, "notes": ["BoltzTraP2 interpolated the bands from 443 irreducible k-points. The sums over the Fermi surface are at 300 K, without spin–orbit coupling. The plasma frequency is Drude's, unscreened. All electrons are taken to have one mean free path λ, which isn't calculated. Correlations that make electrons heavier are left out."], "structure": {"cell": {"a": 4.123, "b": 13.106, "c": 7.544}, "sites": [["La", "2a", 0, 0, 0], ["La", "4d", 0, 0.2038, 0.3659], ["Ni", "2a", 0, 0, 0.5767], ["Pt", "4e", 0.5, 0.1646, 0.076], ["Zn", "2b", 0.5, 0, 0.3433], ["Sn", "4e", 0.5, 0.1157, 0.6878]], "relaxed_in": "r²SCAN", "starting_structure": "a calculated one from the Open Quantum Materials Database"}, "values": {"plasma_frequency_eV": 2.97, "rms_fermi_velocity_1e5_m_per_s": 3.38, "resistivity_times_mean_free_path_1e-16_ohm_m2": 21.2, "lowest_plasma_frequency_eV": 2.53, "highest_plasma_frequency_eV": 3.4, "resistivity_times_mean_free_path_along_best_axis_1e-16_ohm_m2": 15.5, "resistivity_times_mean_free_path_along_worst_axis_1e-16_ohm_m2": 26.5}, "ground_state": {"method": "r²SCAN", "program": "dft", "energy_above_hull_meV_per_atom": 21, "magnetic_order": "none"}, "notes_on_the_results": {"notes": ["The plasma frequency is 3.40 eV along a, 2.93 along b and 2.53 along c, with a root mean square of 2.97. On their own k-mesh, these sums have 0.67 states per eV and atom at the Fermi level.", "The resistivity times λ is 15.5 × 10⁻¹⁶ Ω m² along a, 25.2 along b and 26.5 along c, with a harmonic mean of 21.2."]}, "run_times": {"this_property": ["r²SCAN single point with band energies (9 atoms, 224 k-points, bands at 70 k-points): 34 s on 4 vCPUs (AMD EPYC).", "r²SCAN single point with band energies, 4 runs (9 atoms, 224 k-points): from 16 s (bands at 175 k-points) to 36 s (bands at 320 k-points) on 16 vCPUs (AMD EPYC), summing to 2.0 min.", "BoltzTraP2, band interpolation and Boltzmann transport, 3 runs (9 atoms): from 3 s (6 bands, 70 irreducible k-points) to 5 s (7 bands, 443 irreducible k-points) on 4 vCPUs (AMD EPYC), summing to 11 s.", "Together these used 35 vCPU-minutes."]}}